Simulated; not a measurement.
{"formula": "KYMo2O8", "space_group": "P-3m1", "property": "relaxed structure and formation energy", "method": {"name": "r²SCAN", "program": "dft", "known_error": "On oxides and halides in our tests, it missed measured formation enthalpies by 0.07 eV per atom and volumes by 1% on average. Its competing phases and elements may have used any of our builds. Put on one zero, their energies agreed within 0.13 meV per atom in nine of ten, but about one magnetic run in fifty ended in another state."}, "notes": ["A learned potential took the relaxation's first steps, and DFT finished it. No distortion of lower symmetry was looked for, except any that an order of spins or orbitals brings, so the crystal may be unstable against one.", "The hull is built from a list of measured and predicted phases of these elements, in the same method. Most of those were relaxed by a learned potential and then loosely by DFT, which in a few left the potential's cell as it was.", "In our tests the cohesive energies of 22 transition metals missed by 0.4 eV per atom on average, and a compound carries its elements' errors in proportion.", "A label such as O1 counts that element's sites, in the structure's order.", "The formation energy is relative to bcc K, hcp Y (ferromagnetic in r²SCAN, unlike the real metal; the moments lower that metal by about 40 meV per Y atom), bcc Mo and O₂ molecules.", "In a wide-gap oxide of Ti, V, Nb, Ta, Mo or W, the gap in r²SCAN is typically 0 to 15% below the measured edge of absorption, by our tests."], "structure": {"cell": {"a": 5.942, "c": 7.359}, "sites": [["K", "1a", 0, 0, 0], ["Y", "1b", 0, 0, 0.5], ["Mo", "2d", "1/3", "2/3", 0.2302], ["O", "2d", "1/3", "2/3", -0.0035], ["O", "6i", 0.1696, 0.8304, 0.3088]], "relaxed_in": "r²SCAN", "before_relaxation": {"source": "a calculated one from the Alexandria database", "space_group": "P-3m1", "cell": {"a": 6.041, "c": 7.574}, "sites": [["K", "1a", 0, 0, 0], ["Y", "1b", 0, 0, 0.5], ["Mo", "2d", "1/3", "2/3", 0.2378], ["O", "2d", "1/3", "2/3", 0.007], ["O", "6i", 0.1691, 0.8309, 0.3141]]}}, "values": {"formation_energy_eV_per_atom": -2.605, "energy_above_hull_meV_per_atom": 34, "cohesive_energy_eV_per_atom": 5.85, "band_gap_eV": 4.48, "gap_is_direct": false, "least_direct_gap_eV": 4.51, "density_g_per_cm3": 3.31, "volume_Å3_per_atom": 18.75, "magnetic_order": "none", "dimensions_of_bonding": 3, "is_polar": false, "nearest_neighbours_Å": {"Mo–O": 1.72, "Y–O": 2.24, "K–O": 2.87}, "neighbours": {"K": "12 O (6 at 2.87 and 6 at 3.43 Å)", "Y": "6 O at 2.24 Å [YO₆ octahedron, angles 85 to 95°]", "Mo": "4 O (1 at 1.72 and 3 at 1.78 Å) [MoO₄ tetrahedron]", "O1": "1 Mo at 1.72 Å and 3 K at 3.43 Å", "O2": "1 Mo at 1.78 Å, 1 Y at 2.24 Å and 1 K at 2.87 Å"}, "shortest_distances_of_other_pairs_Å": {"K–Y": 3.68, "K–Mo": 3.83, "Y–Mo": 3.96}, "lowest_mixture_of_other_formulas": [{"formula": "Y2Mo3O12", "space_group": "C2/c", "share_of_atoms": 0.567, "formation_energy_eV_per_atom": -2.729, "structure_is_by_analogy": true}, {"formula": "K5YMo4O16", "space_group": "P2/m", "share_of_atoms": 0.433, "formation_energy_eV_per_atom": -2.448, "structure_is_by_analogy": true}], "energy_above_that_mixture_meV_per_atom": 3}, "measured": ["Measured on KY(MoO4)2 (orthorhombic, Pbcn): density 4.1 g/cm³ (directly measured)."], "notes_on_the_results": {"notes": ["Through its 6 O, Y shares corners with 6 Mo. Through its 4 O, Mo shares corners with 3 Y. That count leaves out K.", "The crystal lies 34 meV per atom above another structure of this formula, one from the Materials Project in space group Pbcn. That structure has a formation energy of −2.639 eV per atom and 15.5 Å³ per atom, and is listed with 48 atoms in its primitive cell. On its own mesh of k-points, that structure's gap is 4.0 eV in r²SCAN. The Materials Project or the COD lists a sample in that space group.", "The relaxed crystal is itself among the listed phases, one built by analogy with a form of KLuMo₂O₈.", "No moments survive from a start with parallel spins.", "The band gap is indirect, from M to Γ. The least direct gap lies at Γ."]}, "run_times": {"relaxation_and_ground_state": ["The learned potential PET-MAD, first guess at the structure, which DFT may not use (12 atoms): 20 s on 4 vCPUs (AMD EPYC).", "r²SCAN single point, 2 runs (12 atoms): 10 s (48 k-points, spin-polarised) and 16 s (240 k-points) on 4 vCPUs (Intel Xeon).", "r²SCAN relaxation (12 atoms, 48 k-points, 6 steps): 17 s on 4 vCPUs (Intel Xeon).", "r²SCAN single point with band energies, 2 runs (12 atoms, 48 k-points): 8 s (bands at 14 k-points) and 11 s (bands at 38 k-points) on 4 vCPUs (Intel Xeon).", "Together these used 5.5 vCPU-minutes."]}}